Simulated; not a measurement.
{"formula": "Cr2MnNi9", "space_group": "P4/mmm", "property": "plasma frequency and Fermi velocity", "method": {"name": "r²SCAN", "program": "The DFT code and BoltzTraP2 26.3.1", "known_error": "In our tests on 28 metals, its plasma frequencies missed the measured ones by 13% in the median and were mostly too high, most of all in the magnets Fe and FeSn, at 1.7 and 2.6 times the measured."}, "notes": ["BoltzTraP2 interpolated the bands from 980 irreducible k-points. The sums over the Fermi surface are at 300 K, without spin–orbit coupling. The plasma frequency is Drude's, unscreened. All electrons are taken to have one mean free path λ, which isn't calculated. Correlations that make electrons heavier are left out.", "These are the figures of the magnetic order that is given, and can change much with that order.", "The remaining notes are on the crystal's structure and ground state.", "r²SCAN puts the magnetic metals Cr, Fe and Co too low in energy beside many of their compounds, so one that has been made can seem unstable, most of all where that element is among its competing phases.", "r²SCAN can give a metal moments that are too large, or that the real one lacks, and can choose the wrong order."], "structure": {"cell": {"a": 3.533, "c": 10.624}, "sites": [["Cr", "2g", 0, 0, 0.3335], ["Mn", "1a", 0, 0, 0], ["Ni", "1c", 0.5, 0.5, 0], ["Ni", "2e", 0, 0.5, 0.5], ["Ni", "2h", 0.5, 0.5, 0.3345], ["Ni", "4i", 0, 0.5, 0.1681]], "relaxed_in": "r²SCAN", "starting_structure": "a calculated one from the Alexandria database"}, "values": {"plasma_frequency_eV": 3.68, "rms_fermi_velocity_1e5_m_per_s": 2.32, "resistivity_times_mean_free_path_1e-16_ohm_m2": 9.83, "lowest_plasma_frequency_eV": 3.39, "highest_plasma_frequency_eV": 3.82, "resistivity_times_mean_free_path_along_best_axis_1e-16_ohm_m2": 9.09, "resistivity_times_mean_free_path_along_worst_axis_1e-16_ohm_m2": 11.7, "spin_polarisation_of_current_percent": 9}, "ground_state": {"method": "r²SCAN", "program": "dft", "energy_above_hull_meV_per_atom": 24, "magnetic_order": "ferromagnetic"}, "notes_on_the_results": {"notes": ["The plasma frequency is 3.82 eV in the ab plane and 3.39 along c, with a root mean square of 3.68.", "The resistivity times λ is 9.09 × 10⁻¹⁶ Ω m² in the ab plane and 11.7 along c, with a harmonic mean of 9.83.", "The mean plasma frequency is 2.71 eV for the majority spin and 2.49 eV for the minority spin, which add in squares. In these sums the two spins have 0.71 and 0.36 states per eV and atom, with root-mean-square velocities of 2.10 and 2.68 × 10⁵ m/s. With one relaxation time, the current's spin polarisation is 9%, in favour of the majority spin."]}, "run_times": {"this_property": ["r²SCAN single point with band energies, 10 runs (12 atoms, 726 k-points, spin-polarised): from 20 s (bands at 72 k-points) to 48 s (bands at 320 k-points) on 16 vCPUs (AMD EPYC), summing to 5.9 min.", "BoltzTraP2, band interpolation and Boltzmann transport, 4 runs (12 atoms): from 8 s (27 bands, 72 irreducible k-points) to 15 s (28 bands, 980 irreducible k-points) on 4 vCPUs (AMD EPYC), summing to 46 s.", "Together these used 97 vCPU-minutes."]}}